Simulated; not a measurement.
{"formula": "NaCdPO4", "space_group": "Pnma", "property": "large polarons", "method": {"name": "r²SCAN, by Fröhlich's model and Feynman's solution of it, from the band masses, the Born charges and the vibrations at Γ", "program": "dft", "known_error": "In our tests on six simple semiconductors and halides, the electrons' coupling lay within 20% of the value that follows from measurements in five (listed by Devreese, arXiv:cond-mat/0004497) and was half of it in CuCl (whose measured phonon we took from memory), and holes, edges of d or f bands and compounds of Pb, Bi or Po weren't tested."}, "notes": ["Masses are in electron masses, at the polar phonons' energy from each band edge, and α is the Fröhlich coupling. The model leaves out short-range forces, which can trap a carrier whatever its α.", "Here k is in the reciprocal vectors of the cell that is given.", "The remaining notes are on the crystal's structure and ground state.", "The gap in r²SCAN is typically 20 to 30% too narrow, by our tests."], "caution": "Some of these results are doubtful; see the notes after them.", "values": {"electron_frohlich_coupling": 2.35, "electron_polaron_binding_meV": 134, "electron_polaron_mass_m_e": 0.71, "hole_frohlich_coupling": null, "hole_polaron_binding_meV": null, "hole_polaron_mass_m_e": null, "mean_longitudinal_polar_phonon_meV": 55}, "structure": {"cell": {"a": 10.86, "b": 6.512, "c": 5.042}, "sites": [["Na", "4a", 0, 0, 0], ["Cd", "4c", 0.2149, 0.25, 0.4825], ["P", "4c", 0.3975, 0.25, 0.9302], ["O", "4c", 0.0306, 0.25, 0.677], ["O", "4c", 0.3946, 0.25, 0.234], ["O", "8d", 0.1698, 0.5615, 0.3065]], "relaxed_in": "r²SCAN", "starting_structure": "a calculated one from the Materials Project"}, "ground_state": {"method": "r²SCAN", "program": "dft", "energy_above_hull_meV_per_atom": 0, "magnetic_order": "none"}, "notes_on_the_results": {"notes": ["ε∞ is 2.78 and ε₀ is 6.76, and 1/ε∞ − 1/ε₀, as a mean over directions, is 0.212. The longitudinal polar modes that screen most lie between 23 and 137 meV. One mean stands for them only roughly.", "Electrons, at Γ: the conductivity mass is 0.44, and α uses ⟨√m⟩² = 0.45. Summed over the polar modes, α is 2.35, and with a mean phonon of 55 meV the length √(ħ/2mω) is 12.5 Å. The polaron is bound by 134 meV, and its mass is 0.71.", "Holes, at Γ: the conductivity mass is 3.8, and α uses ⟨√m⟩² = 4.3. Summed over the polar modes, α is 7.32, and with a mean phonon of 55 meV the length √(ħ/2mω) is 4.0 Å. The polaron is bound by 473 meV, and its mass is 190. With the band's anisotropy, the coupling is taken to add to the polaron's mass as α = 8.70 would in a round band. By direction and band, the masses run from about 1.8 to 8.4 or more, so one mass stands for them only roughly. The polaron's binding and mass are unsure, since so strongly coupled a carrier may well trap itself and hop, which a large polaron's model doesn't describe. None of these numbers for the holes counts as a value, since in r²SCAN another valley at a point near k = (0, 0.5, 0.5), or a flat stretch of the band, lies within 0.05 eV of their edge, and the model leaves that out."]}, "run_times": {"this_property": ["r²SCAN DFPT Γ-point phonons, permittivity and Born charges with their ground state (28 atoms, 36 k-points, further k-points of its own for the field's response): 2.1 min on 16 vCPUs (Intel Xeon).", "r²SCAN single point with band energies (28 atoms, 36 k-points, bands at 56 k-points): 20 s on 16 vCPUs (Intel Xeon).", "r²SCAN single point with band energies, 2 runs (28 atoms, 36 k-points): 19 s (bands at 4 k-points) and 24 s (bands at 11 k-points) on 4 vCPUs (Intel Xeon).", "Together these used 42 vCPU-minutes."]}}